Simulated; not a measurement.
{"formula": "Pu2PoO6", "space_group": "P-3m1", "property": "band gap", "method": {"name": "HSE06, without phonons or spin–orbit coupling", "program": "dft", "known_error": "We have no test on such magnets, and in our tests on four magnetic dioxides of actinides HSE06 missed the measured gap by 0.3 eV on average."}, "notes": ["Whether the gap is direct is judged in the zone of the magnetic cell, which is twice as large as the crystal's primitive cell and folds its bands.", "Spin–orbit coupling, which is left out, splits a partly filled f shell, and may change this gap markedly.", "The remaining notes are on the crystal's structure and ground state.", "Nearly all the compounds of Po from which the hull is built are copies of like elements' compounds, so a missing competing phase is likelier than usual.", "A partly filled 5f shell has several states in r²SCAN, and a calculation can end in one that is up to 0.1 eV per atom above the lowest, with another gap and another ranking of the magnetic orders.", "r²SCAN puts the filled 5f levels of plutonium too high and the empty ones too low, so the real gap may be much wider than r²SCAN's, as it was by 1.5 to 2 eV in our tests of three dioxides.", "r²SCAN can choose the wrong magnetic order, or give one to a crystal that really has none."], "caution": "Some of these results are doubtful; see the notes after them.", "values": {"band_gap_eV": 2.88, "gap_type": "indirect", "least_direct_gap_eV": 3.04, "band_gap_with_spin_orbit_eV": null}, "structure": {"cell": {"a": 3.833, "c": 9.371}, "sites": [["Pu", "2d", "1/3", "2/3", 0.3343], ["Po", "1a", 0, 0, 0], ["O", "2c", 0, 0, 0.2508], ["O", "2d", "1/3", "2/3", 0.0843], ["O", "2d", "1/3", "2/3", 0.5819]], "relaxed_in": "r²SCAN", "starting_structure": "a guess, made by putting other elements into another crystal's structure, with its cell estimated from like compounds, by learned potentials and a fit to DFT's volumes"}, "ground_state": {"method": "r²SCAN", "program": "dft", "energy_above_hull_meV_per_atom": 23, "band_gap_eV": 1.3, "band_gap_with_spin_orbit_eV": 1.19, "magnetic_order": "antiferromagnetic"}, "notes_on_the_results": {"notes": ["HSE06's state is the lower of two that were found with the d or f orbitals filled differently, by 10 meV per atom.", "HSE06 with spin–orbit coupling isn't set up here for magnets. The change that the coupling makes in r²SCAN would leave a gap of 2.77 eV, but what it does to this partly filled shell there needn't hold in HSE06.", "The remaining notes are on the crystal's structure and ground state.", "The ground state's moments on plutonium are the spins alone, without the orbital moments that spin–orbit coupling brings. The real moments on plutonium, and their order, may be quite different, or they may vanish.", "In its magnetic order, a distortion strains the crystal by up to 0.5% and shifts atoms by up to 0.03 Å, which is averaged out in the structure that is given."]}, "run_times": {"this_property": ["HSE06 single point with band energies, 2 runs (18 atoms, 36 k-points, bands at 7 k-points, spin-polarised): 9.4 to 39 min each on 16 vCPUs (Intel Xeon).", "PBEsol+U single point, 2 runs (18 atoms, 18 k-points, spin-polarised): 24 to 34 s each on 4 vCPUs (Intel Xeon).", "PBEsol+U search for the lowest filling of the orbitals (18 atoms, 18 k-points, spin-polarised, light settings): 2.0 min on 4 vCPUs (Intel Xeon).", "Together these used 13 vCPU-hours."]}}